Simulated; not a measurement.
{"formula": "Sc2PtAuGa4", "space_group": "Amm2", "property": "plasma frequency and Fermi velocity", "method": {"name": "r²SCAN", "program": "The DFT code and BoltzTraP2 26.3.1", "known_error": "In our tests on 28 metals, its plasma frequencies missed the measured ones by 13% in the median and were mostly too high, most of all in the magnets Fe and FeSn, at 1.7 and 2.6 times the measured."}, "notes": ["BoltzTraP2 interpolated the bands from 261 irreducible k-points. The sums over the Fermi surface are at 300 K, without spin–orbit coupling. The plasma frequency is Drude's, unscreened. All electrons are taken to have one mean free path λ, which isn't calculated. Correlations that make electrons heavier are left out."], "structure": {"cell": {"a": 6.521, "b": 4.271, "c": 9.849}, "sites": [["Sc", "2a", 0, 0, 0], ["Sc", "2b", 0.5, 0, 0.1684], ["Pt", "2a", 0, 0, 0.2868], ["Au", "2b", 0.5, 0, 0.8795], ["Ga", "4c", 0.1979, 0, 0.7077], ["Ga", "4c", 0.2944, 0, 0.4581]], "relaxed_in": "r²SCAN", "starting_structure": "a calculated one from the Open Quantum Materials Database"}, "values": {"plasma_frequency_eV": 3.55, "rms_fermi_velocity_1e5_m_per_s": 5.89, "resistivity_times_mean_free_path_1e-16_ohm_m2": 24.6, "lowest_plasma_frequency_eV": 2.53, "highest_plasma_frequency_eV": 4.18, "resistivity_times_mean_free_path_along_best_axis_1e-16_ohm_m2": 17.7, "resistivity_times_mean_free_path_along_worst_axis_1e-16_ohm_m2": 42.8}, "ground_state": {"method": "r²SCAN", "program": "dft", "energy_above_hull_meV_per_atom": 0, "magnetic_order": "none"}, "notes_on_the_results": {"notes": ["The plasma frequency is 4.18 eV along b, 3.75 along c and 2.53 along a, with a root mean square of 3.55. On their own k-mesh, these sums have 0.24 states per eV and atom at the Fermi level.", "The resistivity times λ is 17.7 × 10⁻¹⁶ Ω m² along b, 23.7 along c and 42.8 along a, with a harmonic mean of 24.6."]}, "run_times": {"this_property": ["r²SCAN single point with band energies (8 atoms, 320 k-points, bands at 108 k-points): 29 s on 4 vCPUs (AMD EPYC).", "r²SCAN single point with band energies, 2 runs (8 atoms, 320 k-points): 13 s (bands at 261 k-points) and 20 s (bands at 320 k-points) on 16 vCPUs (AMD EPYC).", "BoltzTraP2, band interpolation and Boltzmann transport, 2 runs (8 atoms, 5 bands): 8 s (108 irreducible k-points) and 8 s (261 irreducible k-points) on 4 vCPUs (Intel Xeon).", "Together these used 12 vCPU-minutes."]}}